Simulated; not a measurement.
{"formula": "BaPaPO2", "space_group": "P4mm", "property": "relaxed structure and formation energy", "method": {"name": "r²SCAN", "program": "dft", "known_error": "On compounds of Pa to Cm in our tests, with or without rVV10, it missed over 50 measured formation enthalpies by 0.07 to 0.08 eV per atom and 147 volumes by 2.2% on average. Its competing phases and elements may have used any of our builds. Put on one zero, their energies agreed within 0.13 meV per atom in nine of ten, but about one magnetic run in fifty ended in another state."}, "notes": ["A learned potential took the relaxation's first steps, and DFT finished it. No distortion of lower symmetry was looked for, except any that an order of spins or orbitals brings, so the crystal may be unstable against one.", "The values with spin–orbit coupling rest on a further run, with no atom moved. All the others leave it out. With Pa to Cm we haven't tested the coupling's effect on the formation energy against measurement, and it can differ much between functionals and between programs.", "The hull is built from a list of measured and predicted phases of these elements, in the same method. Most of those were relaxed by a learned potential and then loosely by DFT, which in a few left the potential's cell as it was.", "In our tests the cohesive energies of Th to Cm missed by up to 1 eV per atom.", "The formation energy is relative to bcc Ba, tetragonal Pa, black P (measured enthalpies usually start from red P or else from white P, which lies higher) and O₂ molecules.", "Our list of phases has no other structure of this formula, so none was compared.", "Few compounds of Pa have been made, so a missing competing phase is likelier than usual.", "Protactinium has no stable isotope, so this crystal is radioactive.", "Where empty 5f levels set the gap, that in r²SCAN can be far narrower than a hybrid functional's, and we haven't tested it against measurement.", "With spin–orbit coupling a gap in r²SCAN is usually too narrow, so it needn't be nearer the real one than the gap without."], "values": {"formation_energy_eV_per_atom": -2.787, "energy_above_hull_meV_per_atom": 39, "cohesive_energy_eV_per_atom": 6.28, "band_gap_eV": 1.22, "gap_is_direct": false, "least_direct_gap_eV": 1.37, "density_g_per_cm3": 6.65, "volume_Å3_per_atom": 21.55, "magnetic_order": "none", "formation_energy_with_spin_orbit_eV_per_atom": -2.803, "band_gap_with_spin_orbit_eV": 0.89, "least_direct_gap_with_spin_orbit_eV": 1.19, "dimensions_of_bonding": 3, "is_polar": true, "nearest_neighbours_Å": {"Pa–O": 2.21, "Pa–P": 2.71, "Ba–O": 2.95}, "neighbours": {"Ba": "4 O at 2.95 Å and 4 P at 3.17 Å", "Pa": "4 O at 2.21 Å and 2 P at 2.71 and 2.89 Å [PaO₄P₂ octahedron, angles 83 to 97°]", "P": "2 Pa at 2.71 and 2.89 Å and 4 Ba at 3.17 Å", "O": "2 Pa at 2.21 Å (166° apart) and 2 Ba at 2.95 Å"}, "shortest_distances_of_other_pairs_Å": {"Ba–Pa": 3.83}, "lowest_mixture_of_other_formulas": [{"formula": "BaPa2O6", "space_group": "P-3m1", "share_of_atoms": 0.6, "formation_energy_eV_per_atom": -3.792, "structure_is_by_analogy": true}, {"formula": "Ba2PaP3", "space_group": "C2/m", "share_of_atoms": 0.4, "formation_energy_eV_per_atom": -1.378, "structure_is_from": "Alexandria"}], "energy_above_that_mixture_meV_per_atom": 39}, "structure": {"cell": {"a": 4.386, "c": 5.601}, "sites": [["Ba", "1a", 0, 0, 0], ["Pa", "1b", 0.5, 0.5, 0.4008], ["P", "1b", 0.5, 0.5, 0.8847], ["O", "2c", 0.5, 0, 0.3527]], "relaxed_in": "r²SCAN", "before_relaxation": {"source": "a calculated one from the Alexandria database", "space_group": "P4mm", "cell": {"a": 4.408, "c": 5.621}, "sites": [["Ba", "1a", 0, 0, 0], ["Pa", "1b", 0.5, 0.5, 0.4044], ["P", "1b", 0.5, 0.5, 0.8905], ["O", "2c", 0.5, 0, 0.3594]]}}, "notes_on_the_results": {"notes": ["Through its 4 P and 4 O, Ba shares faces with 4 Ba and 4 Pa, and corners with 4 Ba and 4 Pa. Through its 2 P and 4 O, Pa shares faces with 4 Ba, and corners with 4 Ba and 6 Pa (Pa–O/P–Pa 166 to 180°).", "No moments survive from a start with parallel spins.", "The band gap is indirect, from Γ to A. The least direct gap lies at Γ."]}, "run_times": {"relaxation_and_ground_state": ["The learned potential PET-MAD, first guess at the structure, which DFT may not use (5 atoms): 11 s on 4 vCPUs (AMD EPYC).", "r²SCAN single point, 3 runs (5 atoms): from 7 s (64 k-points) to 11 s (96 k-points, spin-polarised) on 4 vCPUs (Intel Xeon), summing to 28 s.", "r²SCAN relaxation (5 atoms, 96 k-points, 6 steps): 14 s on 4 vCPUs (Intel Xeon).", "r²SCAN single point with band energies, 2 runs (5 atoms, 96 k-points): 6 s (bands at 6 k-points) and 10 s (bands at 79 k-points) on 4 vCPUs (Intel Xeon).", "r²SCAN+SOC single point with band energies (5 atoms, 64 k-points, bands at 12 k-points): 11 s on 4 vCPUs (Intel Xeon).", "r²SCAN+SOC single point with band energies (5 atoms, 64 k-points, with a search for the band edges over many further k-points): 4 s on 16 vCPUs (AMD EPYC).", "Together these used 6.4 vCPU-minutes."]}}